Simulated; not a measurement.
{"formula": "Cu2GeTeSe2", "space_group": "Imm2", "property": "effective masses", "method": {"name": "HSE06 with spin–orbit coupling and without phonons, as the bare bands' conductivity masses, averaged over each edge's carriers at 300 K", "program": "dft"}, "notes": ["Coordinates of k are in the reciprocal axes of the conventional cell.", "The remaining notes are on the crystal's structure and ground state.", "r²SCAN puts Cu's and Ag's filled d levels too high, so such a compound's gap is typically 0.6 to 1.1 eV too narrow, and can close."], "caution": "Some of these results are doubtful; see the notes after them.", "values": {"electron_mass_mₑ": 0.27, "electron_mass_in_the_lightest_direction_mₑ": 0.17, "electron_mass_in_the_heaviest_direction_mₑ": 0.4, "electron_density_of_states_mass_mₑ": 0.46, "effective_density_of_conduction_states_at_300_K_per_cm3": 7.8e+18, "hole_mass_mₑ": 0.36, "hole_mass_in_the_lightest_direction_mₑ": 0.19, "hole_mass_in_the_heaviest_direction_mₑ": 1.6, "hole_density_of_states_mass_mₑ": 0.4, "effective_density_of_valence_states_at_300_K_per_cm3": 6.2e+18}, "structure": {"cell": {"a": 4.067, "b": 11.94, "c": 5.729}, "sites": [["Cu", "4d", 0, 0.324, 0], ["Ge", "2a", 0, 0, 0.061], ["Te", "2b", 0, 0.5, 0.2598], ["Se", "4d", 0, 0.1717, 0.2751]], "relaxed_in": "r²SCAN", "starting_structure": "a calculated one from the Open Quantum Materials Database"}, "ground_state": {"method": "r²SCAN", "program": "dft", "energy_above_hull_meV_per_atom": 11, "magnetic_order": "none"}, "notes_on_the_results": {"notes": ["Electrons at 300 K, from the DFT code's levels in HSE06, with spin–orbit coupling. The sums are on a k-mesh of 34,944 points, which is filled where there are carriers. HSE06's levels were found at 172 distinct points, and give a gap of 0.40 eV. The electrons lie in two valleys near k = (0, 1, 0.33). Another minimum is 0.11 eV further from the gap, in one valley at Γ.", "Over all their valleys, the conductivity mass is 0.17 mₑ along a, 0.32 along c and 0.40 along b, with a harmonic mean of 0.27. The density-of-states mass is 0.46 mₑ, and so the complexity factor is 2.3, which is that mass over the conductivity mass's harmonic mean in all three directions, both unrounded, to the power 3/2. Among the calculated states within 0.1 eV of the edge and the valleys within 0.2 eV, the next band lies at least 1.58 eV higher at the same wavevector.", "HSE06 can misplace one valley against another by 0.1 eV. The assured values, the least that are left with any one moved that far, though none beyond 0.2 eV is moved towards the edge, are 0.46 mₑ for the density-of-states mass and 2.3 for the complexity factor. With such a move either way, of the farther valleys too, or with none, the conductivity mass is estimated at 0.17 mₑ in whichever direction is then lightest, and 0.36 to 0.40 in the heaviest.", "By our limits, HSE06 was made self-consistent on a thinned k-mesh here. In our tests such a mesh left light masses up to 7% off where the direct gap was under 0.8 eV.", "The least direct gap is only 0.51 eV. Light masses often go nearly as that gap, and then share HSE06's error in it. Their mean at 300 K can be well above the mass at the edge itself.", "Holes at 300 K, from the DFT code's levels in HSE06, with spin–orbit coupling. The sums are on a k-mesh of 30,240 points, which is filled where there are carriers. HSE06's levels were found at 177 distinct points, and give a gap of 0.40 eV. The holes lie in one valley at Γ.", "Over all their valleys, the conductivity mass is 0.19 mₑ along a, 0.43 along c and 1.58 along b, with a harmonic mean of 0.36. The density-of-states mass is 0.40 mₑ, and so the complexity factor is 1.2, which is that mass over the conductivity mass's harmonic mean in all three directions, both unrounded, to the power 3/2. Among the calculated states within 0.1 eV of the edge, the next band lies at least 0.06 eV lower at the same wavevector."], "on_the_method": {"known_error": "We have no test on so narrow a gap, and in our tests on 15 crystals without moments and with gaps over 1 eV, HSE06's electron masses were typically 10% from the measured ones, while holes' are less sure."}}, "run_times": {"this_property": ["HSE06 single point with band energies, 2 runs (6 atoms, 135 k-points): 87 s (bands at 4 k-points) and 1.7 min (bands at 5 k-points) on 16 vCPUs (AMD EPYC).", "HSE06 single point (6 atoms, 135 k-points): 33 s on 16 vCPUs (AMD EPYC).", "r²SCAN single point with band energies, 2 runs (6 atoms, 48 k-points, bands at 66 k-points): 16 s each on 4 vCPUs (AMD EPYC).", "HSE06+SOC single point with band energies, 35 runs (6 atoms, 48 k-points): from 1.9 min (bands at 1 k-point) to 10 min (bands at 15 k-points) on 16 vCPUs, summing to 3.6 h.", "Together these used 58 vCPU-hours."]}}